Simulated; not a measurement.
{"formula": "Ge4Se3S", "space_group": "P-1", "property": "a dopant's or impurity's charge states, levels and formation energy", "of": {"defect": "Sb on S's site"}, "series": ["Guests on S's site in Ge4Se3S (P-1)", "Sb on S's site in different crystals"], "results": {"r²SCAN+rVV10": {"method": {"name": "r²SCAN+rVV10 supercell at one k-point, searched from several starting structures in PBEsol, corrected for its size, and set against HSE06's band edges, with the energies of the states that are stable or nearly so from a larger supercell of 144 atoms at four k-points", "program": "VASP 6.6.1 for the supercells and the alignment of the band edges, and our DFT code for the host's permittivities, gap in HSE06 and competing phases, with our own scripts for the search, the relaxations and the size correction", "known_error": "As it's run here, 23 levels of single acceptors were 0.20 eV from measured ones on average, or 48% of their mean depth, and mostly too deep. It gave no value for 1 more, which may be the harder ones. The tests of the method as it's run here weren't blind: the calculation, and our rules for which values count, were refined after results on those cases had been seen, though nothing was fitted to them. With earlier builds and no larger supercell, a blind test missed our pass mark on 15 acceptors, whose depths were 0.20 eV from measured ones on average (75% of the mean depth), and mostly too large. Formation energies were checked only for 8 interstitial 3d metals in Si, and were 0.43 eV (16%) from measured ones on average, and mostly too low.", "formation_energies": "They are VASP's, all raised by 0.04 eV, which is our DFT code's difference from it on single points at a charge of −1, each with its own elements. That is because VASP's PAW files here are lighter."}, "values": {"host_band_gap_in_HSE06_eV": 1.46, "stable_charges": [0, -1], "further_charges_may_be_stable": true, "transition_levels": [{"charges": "0/-1", "above_valence_band_eV": 0.2, "below_conduction_band_eV": 1.26}], "formation_energy_with_fermi_level_at_valence_band_top_eV": {"0": 1.35, "-1": 1.55}, "formation_energy_with_fermi_level_in_mid_gap_eV": 0.82, "growth_for_these_energies": {"favours_the_defect": "most", "chemical_potentials_from_elements_at_0_K_eV": {"Sb": 0.0, "S": -0.6}, "in_equilibrium_with": ["the phases into which the crystal would decompose, in its place", "elemental Ge", "elemental Sb", "solid GeS₂ from the Materials Project"]}, "unpaired_electrons": {"0": 1, "-1": 0}}, "bader_charges": {"method": "Bader's partition of r²SCAN+rVV10's density in our DFT code, on VASP's structures and spins, in units of e. They are usually much smaller than formal charges.", "by_the_cell's_charge": {"0": {"guest": -0.14, "atom_that_it_replaces": -0.86, "nearest_neighbours": [{"element": "Ge", "count": 6, "mean_charge": 0.6, "in_the_perfect_crystal": 0.74}]}, "−1": {"guest": -0.24, "atom_that_it_replaces": -0.86, "nearest_neighbours": [{"element": "Ge", "count": 4, "mean_charge": 0.51, "in_the_perfect_crystal": 0.74}]}}}, "second_code": {"method": "Our DFT code repeated the stable states in r²SCAN+rVV10 as single points on VASP's structures and spins, with its own PAW files and its own energies of the elements. It then searched each for a lower electronic state, with the spin free and the atoms held. The structures, the band edges, any change in a larger supercell and any hydrogen-like estimate are taken from the first calculation, so those aren't checked.", "levels_above_valence_band": {"(0/−1)": {"VASP_eV": 0.2, "dft_eV": 0.2, "difference_as_percent_of_the_gap": 0.3}}, "formation_energy_from_the_elements_in_mid_gap": {"VASP_eV": 1.38, "dft_eV": 1.42, "difference_as_percent": 2.7}, "search_by_charge": {"0": "It found no state more than 0.05 eV lower.", "−1": "It found no state more than 0.05 eV lower."}}}, "HSE06": {"method": {"name": "HSE06 supercell at one k-point, with the atoms relaxed from where r²SCAN+rVV10 left them after a search in PBEsol, and corrected for its size, with r²SCAN+rVV10's changes of energy in a larger supercell of 144 atoms at four k-points", "program": "Our DFT code, after the semilocal runs in VASP 6.6.1, with our own scripts for the search, the relaxations and the size correction", "known_error": "As it's run here, 22 levels of single acceptors were 0.12 eV from measured ones on average, or 29% of their mean depth. It gave no value for 2 more, which may be the harder ones. The tests of the method as it's run here weren't blind: the calculation, and our rules for which values count, were refined after results on those cases had been seen, though nothing was fitted to them."}, "values": {"host_band_gap_eV": 1.47, "stable_charges": [0, -1], "further_charges_may_be_stable": true, "transition_levels": [{"charges": "0/-1", "above_valence_band_eV": 0.35, "below_conduction_band_eV": 1.11, "doubt": "Its hole may be widely spread, which in so small a cell makes it too deep"}]}}, "DD-RSH-CAM": {"method": {"name": "DD-RSH-CAM supercell at one k-point, with the atoms relaxed from where r²SCAN+rVV10 left them after a search in PBEsol, and corrected for its size, with r²SCAN+rVV10's changes of energy in a larger supercell of 144 atoms at four k-points", "program": "Our DFT code, after the semilocal runs in VASP 6.6.1, with our own scripts for the search, the relaxations and the size correction", "known_error": "As it's run here, 20 levels of single acceptors were 0.53 eV from measured ones on average, or 122% of their mean depth, and mostly too deep. We count that as a miss. It gave no value for 4 more, which may be the harder ones. The tests of the method as it's run here weren't blind: the calculation, and our rules for which values count, were refined after results on those cases had been seen, though nothing was fitted to them."}, "values": {"host_band_gap_eV": 1.41, "stable_charges": [0, -1], "further_charges_may_be_stable": true, "transition_levels": [{"charges": "0/-1", "above_valence_band_eV": 0.37, "below_conduction_band_eV": 1.04, "doubt": "Its hole may be widely spread, which in so small a cell makes it too deep"}]}}}, "formation_energy_from_the_elements_in_mid_gap": {"about": "The guest comes from its element at 0 K, and any atom that it replaces returns to its own, so no compound limits their chemical potentials. The Fermi level is in the middle of HSE06's gap, and each method has its own lowest charge there. The elements have r²SCAN's structures and magnetic orders in each method, but for weak moments and moves worth under 0.05 eV, and any change that r²SCAN found in a larger supercell is added in each. Unless it's noted otherwise, the r²SCAN and rev-vdW-DF2 values are VASP's, shifted by our DFT code's difference from it on single points in r²SCAN. The HSE06 value comes from the same code and supercells as its levels, with no dispersion forces. The rev-vdW-DF2 value comes from single points in VASP on r²SCAN's structures and spins, at each charge within 0.5 eV of the lowest in r²SCAN. HSE06's and rev-vdW-DF2's formation energies haven't been checked against measurements.", "r²SCAN+rVV10": {"program": "VASP, shifted towards our DFT code", "charge": -1, "energy_eV": 1.42}, "HSE06": {"program": "our DFT code", "charge": -1, "energy_eV": 1.38, "by_charge_with_fermi_level_at_valence_band_top_eV": {"0": 1.76, "−1": 2.11}}, "rev-vdW-DF2": {"program": "VASP, shifted towards our DFT code", "charge": -1, "energy_eV": 1.44}, "agreement": {"on_the_sign": "they agree", "spread_eV": 0.06, "spread_as_percent_of_the_mean_size": 4}}, "explaining_quantities": {"about": "These are for the first supercell, and the charges that came out stable, except those whose energy is only an estimate. Each functional relaxes from the last one's structure, and stops once it's predicted to gain under 8 meV more (16 in r²SCAN, after its first step), so distances may be a few hundredths of an Å off its own minimum, or still the last one's. One k-point can split bonds that should be equal, by as much as 6% for a soft centre in a narrow gap, and so a splitting of that size doesn't show a real distortion. A guest's move off its site may be false too. Orbitals are Kohn–Sham ones at the supercell's one k-point, which misses the band edges, and count from that functional's own valence-band top with no correction for the cell's charge, so they aren't transition levels. The nearest atoms needn't all be bonded.", "host_band_edges_on_r²SCAN+rVV10's_structure_with_the_mean_potentials_aligned": {"r²SCAN+rVV10": {"valence_band_top_eV": 0.0, "conduction_band_bottom_eV": 1.1}, "HSE06": {"valence_band_top_eV": -0.16, "conduction_band_bottom_eV": 1.3}}, "host_static_permittivity_in_r²SCAN_principal_values": [17.0, 17.6, 21.9], "r²SCAN+rVV10": {"moments_and_shares": "within VASP's atomic spheres", "nearest_atoms_of_the_replaced_atom_Å": {"Ge": [2.44, 2.44, 2.45]}, "by_charge": {"0": {"no_atom_moved_in_this_functional": true, "nearest_atoms_Å": {"Ge": [2.71, 2.71, 2.73, 3.23, 3.24, 3.27]}, "guest_off_its_site_Å": 0.23, "largest_move_of_a_host_atom_Å": 0.29, "the_cell's_moment_μB": 1, "moment_on_the_guest_μB": 0.14, "highest_filled_orbital": {"eV": 0.06, "percent_on_the_guest": 11}, "lowest_empty_orbital": {"eV": 0.28, "percent_on_the_guest": 16}}, "-1": {"nearest_atoms_Å": {"Ge": [2.69, 2.69, 2.73, 2.98, 3.31, 3.32]}, "guest_off_its_site_Å": 0.23, "largest_move_of_a_host_atom_Å": 0.25, "the_cell's_moment_μB": 0, "highest_filled_orbital": {"eV": 0.07, "percent_on_the_guest": 10}, "lowest_empty_orbital": {"eV": 1.22, "percent_on_the_guest": 1}}}}, "HSE06": {"moments_and_shares": "Hirshfeld's and Voronoi's, in our DFT code", "nearest_atoms_of_the_replaced_atom_Å": {"Ge": [2.43, 2.43, 2.43]}, "by_charge": {"0": {"nearest_atoms_Å": {"Ge": [2.7, 2.7, 2.72, 3.27, 3.27, 3.29]}, "guest_off_its_site_Å": 0.21, "largest_move_of_a_host_atom_Å": 0.29, "the_cell's_moment_μB": 1, "moment_on_the_guest_μB": 0.27, "highest_filled_orbital": {"eV": 0.08, "percent_on_the_guest": 14}, "lowest_empty_orbital": {"eV": 0.56, "percent_on_the_guest": 22}}, "-1": {"nearest_atoms_Å": {"Ge": [2.69, 2.69, 2.71, 2.98, 3.33, 3.34]}, "guest_off_its_site_Å": 0.23, "largest_move_of_a_host_atom_Å": 0.25, "the_cell's_moment_μB": 0, "highest_filled_orbital": {"eV": 0.09}, "lowest_empty_orbital": {"eV": 1.59, "percent_on_the_guest": 1}}}}, "DD-RSH-CAM": {"moments_and_shares": "Hirshfeld's and Voronoi's, in our DFT code", "nearest_atoms_of_the_replaced_atom_Å": {"Ge": [2.43, 2.44, 2.44]}, "by_charge": {"0": {"nearest_atoms_Å": {"Ge": [2.71, 2.71, 2.74, 3.25, 3.25, 3.27]}, "guest_off_its_site_Å": 0.23, "largest_move_of_a_host_atom_Å": 0.29, "the_cell's_moment_μB": 1, "moment_on_the_guest_μB": 0.24, "highest_filled_orbital": {"eV": 0.1, "percent_on_the_guest": 14}, "lowest_empty_orbital": {"eV": 0.59, "percent_on_the_guest": 20}}, "-1": {"nearest_atoms_Å": {"Ge": [2.7, 2.7, 2.72, 2.98, 3.33, 3.34]}, "guest_off_its_site_Å": 0.23, "largest_move_of_a_host_atom_Å": 0.25, "the_cell's_moment_μB": 0, "highest_filled_orbital": {"eV": 0.09}, "lowest_empty_orbital": {"eV": 1.55, "percent_on_the_guest": 1}}}}}, "structure": {"host": {"relaxed_in": "r²SCAN+rVV10", "relaxed_by": "our DFT code", "cell": {"a": 5.879, "b": 5.879, "c": 11.485, "alpha": 101.76, "beta": 102.22, "gamma": 100.71}, "sites": [["Ge", "2i", 0.1277, 0.246, 0.1248], ["Ge", "2i", 0.2418, 0.616, 0.6208], ["Ge", "2i", 0.2437, 0.8702, 0.3798], ["Ge", "2i", 0.3627, 0.2547, 0.8678], ["Se", "2i", 0.2075, 0.697, 0.1512], ["Se", "2i", 0.2975, 0.8064, 0.8498], ["Se", "2i", 0.3033, 0.2989, 0.3545], ["S", "2i", 0.1889, 0.2112, 0.6502]], "starting_structure": "an ordered model of a disordered alloy, made by putting other elements into a structure from the Materials Project or the Crystallography Open Database and relaxing it with the learned potential PET-OMat"}, "defect_in_r²SCAN+rVV10": {"supercell_vectors_Å": [[-11.759, 0.017, -0.021], [3.539, -2.952, -10.849], [-3.71, -11.548, 0.007]], "the_16_nearest_atoms_from_the_guest_by_charge_Å": {"0": [["Ge", -2.64, -0.39, -0.44], ["Ge", -0.12, 2.68, -0.4], ["Ge", 0.41, -0.3, 2.68], ["Ge", 0.81, -3.13, -0.1], ["Ge", 3.23, -0.19, -0.12], ["Ge", 1.2, -1.02, -2.86], ["Se", -3.05, 0.1, 2.08], ["S", -1.18, -1.43, -3.23], ["Se", -0.64, 3.0, 2.13], ["Se", 1.17, 1.51, -3.21], ["Se", 0.46, -2.83, 2.41], ["Se", 2.9, 0.13, 2.4], ["Se", -2.51, -2.87, 0.03], ["Se", 2.37, 3.01, 0.05], ["Ge", -2.2, 1.92, -2.87], ["Se", 3.32, -2.71, 0.05]], "-1": [["Ge", -0.12, 2.67, -0.23], ["Ge", -2.65, -0.36, -0.23], ["Ge", 0.4, -0.29, 2.68], ["Ge", 1.19, -0.98, -2.55], ["Ge", 0.85, -3.2, -0.06], ["Ge", 3.31, -0.24, -0.09], ["S", -1.16, -1.46, -3.12], ["Se", 1.23, 1.52, -3.1], ["Se", 0.48, -2.85, 2.44], ["Se", 2.91, 0.09, 2.42], ["Se", -3.05, 0.08, 2.28], ["Se", -2.51, -2.88, 0.15], ["Se", -0.57, 3.02, 2.29], ["Se", 2.4, 2.98, 0.14], ["Ge", -2.13, 1.89, -2.76], ["Se", 3.36, -2.78, 0.15]]}}}, "notes": {"on all the methods": ["Charges from +1 to −1 were calculated, in a supercell of 64 atoms whose images lie 11.8 Å apart. There, at one mean-value k-point, away from Γ, VASP relaxed 29 defect structures with PBEsol, and then, with r²SCAN+rVV10, the best at each charge that the defect held. A relaxation stops, often at its first step in the second functional, once it is predicted to gain under 4 meV more in the first or 8 meV in the second (16 after its first step), and that gain is counted. One that runs out of steps may have up to 50 meV left. The size correction (after Kumagai and Oba) uses a static permittivity of 17 to 22 by axis. Of the structures in PBEsol, 12 began from random distortions, at charges of +1, 0 and −1. Where PBEsol left other forms near the best there, the lowest few were relaxed in r²SCAN+rVV10 too. That stage found no clearly lower state that is counted.", "Only the nearest neighbours are listed, so longer bonds may be left out.", "Every value leaves out spin–orbit coupling, which in r²SCAN+rVV10 hardly changes the host's gap.", "The host was relaxed with its symmetry kept. On a coarser k-mesh that both codes took, VASP's gap with the supercell's PAW files differs from our DFT code's in HSE06 by −0.006 eV (−0.4%), and in DD-RSH-CAM by +0.026 eV (+1.8%).", "DD-RSH-CAM's share of exact exchange comes from the electronic permittivity in r²SCAN, and wasn't made self-consistent. Fitted to the screening in the random-phase approximation on r²SCAN's bands, its inverse range is 1.24 Å⁻¹.", "The search can still miss a lower structure. In 91 settled defects of a random sample, twelve further random starting structures at each charge that they held lowered the least energy at some Fermi level by over 0.1 eV in 11, in r²SCAN's first supercell. The median of those falls was 0.4 eV (17% of the gap), and the largest 1.9 eV. Counting unstable charges too, 27 of 424 states fell by over 0.1 eV. This record's values include no such further random structures.", "To scale any error here, 0.1 eV is 6.9% of this crystal's gap in HSE06. The tests and other runs of ours that the methods' notes cite mostly used earlier builds of the programs."], "on r²SCAN+rVV10": ["Aligned by the mean electrostatic potential, HSE06's valence-band top lies 0.16 eV below r²SCAN+rVV10's, and its conduction-band bottom 0.19 eV above r²SCAN+rVV10's, whose gap is 1.10 eV with the supercell's settings. Unless it is said below, a deep level stays put while those edges move, so its depth changes by that edge's shift.", "With r²SCAN+rVV10, VASP also relaxed the states that are stable or nearly so in a larger supercell, of 144 atoms whose images lie 15.6 Å apart, and corrected them likewise. That changed their energies by +0.03 eV at 0 and +0.01 eV at −1. In that cell they and the perfect crystal were last relaxed with four k-points in place of one, which by itself changed their energies by up to 0.03 eV, except that a state with a trapped or a widely spread carrier kept one, and takes that change from a state without it. The results include those changes, while the structures and the relaxation that follows a capture are the first cell's. Any other charge takes the change of the nearest one that was repeated. Counting from the valence-band top, the first cell alone gave (0/−1) at 0.21 eV.", "At a charge of 0 the hole has a wide orbital made of the band's own states, so that hole's energy is counted from the valence-band top, and moves with it from r²SCAN to HSE06.", "At a charge of −1, it has 4 Ge at 2.69 to 2.98 Å, where S had 3 Ge at 2.44 Å. At a charge of 0, with one unpaired electron, it has 6 Ge at 2.71 to 3.27 Å, where S had 4 Ge at 2.43 to 3.45 Å.", "These energies put the crystal 31 meV per atom above its competing phases of other formulas, so it is taken as level with them, which narrows the chemical potentials' range or fixes them.", "The following capture's numbers are only for information, and aren't settled, since a carrier has a wide orbital, which so small a cell confines. At a charge of 0 the defect can capture an electron from the conduction-band bottom, which frees 1.26 eV. The atoms then move, by 4.1 amu^½ Å in mass-weighted distance, and give 0.18 eV to phonons, so the emission peaks at 1.07 eV. Of that relaxation, 0.04 eV is the correction for the cell's size, mostly for the ions' polarisation beyond it. The motion and its forces are only those within the cell. By the forces that set off that motion, the phonons' mean energy is 15 meV, and so the Huang–Rhys factor is 13. That makes the band 0.12 eV wide at half its height in the cold, and 0.23 eV at 300 K. The two states' parabolas cross 1.6 eV up, which is the classical barrier to capture without light. Any error in HSE06's gap passes into these energies.", "These further numbers aren't settled. A state at a charge of +1 isn't counted, since a carrier is too loosely held for this method to be trusted on its energy. If it is counted, then by r²SCAN+rVV10's own states, at +1, 0 and −1, (+1/0) lies 0.05 eV above the valence-band top. A carrier in a wide orbital is counted from its band edge there, and moves with it from r²SCAN to HSE06. The energy of so spread a hole depends on the cell. At its one k-point, the perfect crystal's highest filled level lies 0.16 eV below the valence-band top.", "The chemical potentials rest on energies at 0 K in r²SCAN+rVV10, by our DFT code, of the elements, the host and any competing phases, each relaxed within its symmetry and searched for lower magnetic states in small cells. Those phases were picked from lists of known and predicted crystals by earlier calculations and learned potentials' estimates, so one may have been missed. Unmeasured cells that seem to be only the host with a little of the guest weren't counted."], "on HSE06": ["Our DFT code then relaxed the perfect cell and three of the defect's structures in HSE06, on the same lattice but without dispersion forces. The perfect cell's atoms moved by up to 0.02 Å, which gained 0.02 eV, and the defect's structures were given the same moves beforehand. The valence-band top and the gap of 1.47 eV are HSE06's by our DFT code for the crystal's own cell, whose atoms were relaxed likewise, but on a k-mesh and with its symmetry kept. That widened the gap by 0.01 eV.", "A carrier that is widely spread in r²SCAN isn't shown to be localised in the hybrid. In so small a cell such a hole's exchange with itself and the size correction tend to make its level too deep, and it may really be shallow.", "At each structure's end our DFT code searched for a lower electronic state, with the net spin free. The atoms were held in that search, so it can miss a state that is lower only once they have moved. For the states that count it found none more than 0.03 eV lower.", "With r²SCAN+rVV10, VASP also relaxed the states that are stable or nearly so in a larger supercell, of 144 atoms whose images lie 15.6 Å apart, and corrected them likewise. That changed their energies by +0.03 eV at 0 and +0.01 eV at −1. In that cell they and the perfect crystal were last relaxed with four k-points in place of one, which by itself changed their energies by up to 0.03 eV, except that a state with a trapped or a widely spread carrier kept one, and takes that change from a state without it. HSE06 wasn't run in that cell, and its energies at those charges are given the same changes. Any other charge takes the change of the nearest one that was repeated.", "As the Fermi level rises through the gap, the defect's charge goes from 0 to −1. (0/−1) lies 0.35 eV above the valence-band top and 1.11 eV below the conduction-band bottom. No positive state was found to be stable in the gap.", "Counting from the valence-band top, the study from r²SCAN+rVV10's energies, in HSE06's gap of 1.46 eV on r²SCAN's structure, has (0/−1) at 0.20 eV.", "At a charge of −1, it has 4 Ge at 2.69 to 2.98 Å, where S had 3 Ge at 2.43 Å. At a charge of 0, with one unpaired electron, it has 5 Ge at 2.70 to 3.27 Å, where S had 3 Ge at 2.43 Å.", "The defect's own relaxation in HSE06 gained 0.01 eV at 0 and 0.02 eV at −1.", "The following capture's numbers are only for information, and aren't settled, since a carrier has a wide orbital, which so small a cell confines. At a charge of 0 the defect can capture an electron from the conduction-band bottom, which frees 1.11 eV. The atoms then move, by 4.1 amu^½ Å in mass-weighted distance, and give 0.21 eV to phonons, so the emission peaks at 0.91 eV. Of that relaxation, 0.05 eV is the correction for the cell's size, mostly for the ions' polarisation beyond it. The motion and its forces are only those within the cell. By the forces that set off that motion, the phonons' mean energy is 16 meV, and so the Huang–Rhys factor is 13. That makes the band 0.14 eV wide at half its height in the cold, and 0.25 eV at 300 K. The two states' parabolas cross 1.0 eV up, which is the classical barrier to capture without light. Any error in HSE06's gap passes into these energies.", "These further numbers aren't settled. A state at a charge of +1 isn't counted, since a carrier is held only weakly or loosely, and a distortion that wasn't calculated might trap it. If it is counted, then by HSE06's own states, at +1, 0 and −1, (+1/0) lies 0.19 eV above the valence-band top."], "on DD-RSH-CAM": ["Our DFT code then relaxed the perfect cell and three of the defect's structures in DD-RSH-CAM, on the same lattice but without dispersion forces. The perfect cell's atoms moved by up to 0.02 Å, which gained 0.01 eV, and the defect's structures were given the same moves beforehand. The valence-band top and the gap of 1.41 eV are DD-RSH-CAM's by our DFT code for the crystal's own cell, whose atoms were relaxed likewise, but on a k-mesh and with its symmetry kept. That hardly changed the gap. DD-RSH-CAM's share of exact exchange falls from 100% at short range to 8% at long range, which is the inverse of the crystal's electronic permittivity, and is half way between at 0.4 Å.", "A carrier is widely spread in the hybrid. In so small a cell such a hole's exchange with itself and the size correction tend to make its level too deep, and it may really be shallow.", "At each structure's end our DFT code searched for a lower electronic state, with the net spin free. The atoms were held in that search, so it can miss a state that is lower only once they have moved. For the states that count it found none more than 0.03 eV lower.", "With r²SCAN+rVV10, VASP also relaxed the states that are stable or nearly so in a larger supercell, of 144 atoms whose images lie 15.6 Å apart, and corrected them likewise. That changed their energies by +0.03 eV at 0 and +0.01 eV at −1. In that cell they and the perfect crystal were last relaxed with four k-points in place of one, which by itself changed their energies by up to 0.03 eV, except that a state with a trapped or a widely spread carrier kept one, and takes that change from a state without it. DD-RSH-CAM wasn't run in that cell, and its energies at those charges are given the same changes. Any other charge takes the change of the nearest one that was repeated.", "As the Fermi level rises through the gap, the defect's charge goes from 0 to −1. (0/−1) lies 0.37 eV above the valence-band top and 1.04 eV below the conduction-band bottom. No positive state was found to be stable in the gap.", "Counting from the valence-band top, the study from r²SCAN+rVV10's energies, in HSE06's gap of 1.5 eV, has (0/−1) at 0.20 eV. That puts (0/−1) 1.26 eV below HSE06's conduction-band bottom.", "At a charge of −1, it has 4 Ge at 2.70 to 2.98 Å, where S had 3 Ge at 2.43 Å. At a charge of 0, with one unpaired electron, it has 6 Ge at 2.71 to 3.27 Å, where S had 4 Ge at 2.43 to 3.45 Å.", "The defect's own relaxation in DD-RSH-CAM gained 0.01 eV at 0 and 0.02 eV at −1. At a charge of 0 a carrier has a wide orbital, which in so small a cell gains up to 0.13 eV too much by exchange with itself, so it may be bound that much less.", "The following capture's numbers are only for information, and aren't settled, since a carrier has a wide orbital, which so small a cell confines. At a charge of 0 the defect can capture an electron from the conduction-band bottom, which frees 1.04 eV. The atoms then move, by 4.0 amu^½ Å in mass-weighted distance, and give 0.18 eV to phonons, so the emission peaks at 0.86 eV. Of that relaxation, 0.05 eV is the correction for the cell's size, mostly for the ions' polarisation beyond it. The motion and its forces are only those within the cell. By the forces that set off that motion, the phonons' mean energy is 16 meV, and so the Huang–Rhys factor is 12. That makes the band 0.13 eV wide at half its height in the cold, and 0.23 eV at 300 K. The two states' parabolas cross 1.00 eV up, which is the classical barrier to capture without light. Any error in DD-RSH-CAM's gap passes into these energies.", "These further numbers aren't settled. A state at a charge of +1 isn't counted, since a carrier is held only weakly or loosely, and a distortion that wasn't calculated might trap it. If it is counted, then by DD-RSH-CAM's own states, at +1, 0 and −1, (+1/0) lies 0.24 eV above the valence-band top. The energy of so spread a hole depends on the cell. At its one k-point, the perfect crystal's highest filled level lies 0.15 eV below the valence-band top, and the hole gains up to 0.13 eV by exchange with itself."]}, "run_times": ["HSE06 single point, with a search for lower states, in our DFT code, 2 runs (64 atoms): 120 to 206 s each on 8 vCPUs (AMD EPYC, Intel Xeon).", "HSE06 relaxation, with a search for lower states, in our DFT code, 4 runs (64 atoms): 131 to 981 s each on 8 vCPUs (AMD EPYC, Intel Xeon).", "HSE06 band edges of the host in our DFT code (16 atoms): 18 s on 16 vCPUs (AMD EPYC).", "HSE06 relaxation of the host's own cell in our DFT code (16 atoms): 236 s on 8 vCPUs (Intel Xeon).", "HSE06 band edges of the host in our DFT code (16 atoms): 35 s on 8 vCPUs (AMD EPYC).", "DD-RSH-CAM single point, with a search for lower states, in our DFT code, 2 runs (64 atoms): 311 to 443 s each on 8 vCPUs (AMD EPYC, Intel Xeon).", "DD-RSH-CAM relaxation, with a search for lower states, in our DFT code, 4 runs (64 atoms): 286 to 1,793 s each on 8 vCPUs (AMD EPYC, Intel Xeon).", "DD-RSH-CAM band edges of the host in our DFT code (16 atoms): 32 s on 16 vCPUs (AMD EPYC).", "DD-RSH-CAM relaxation of the host's own cell in our DFT code (16 atoms): 495 s on 8 vCPUs (Intel Xeon).", "DD-RSH-CAM band edges of the host in our DFT code (16 atoms): 177 s on 8 vCPUs (Intel Xeon).", "HSE06 single point of a reference in our DFT code, 2 runs (2 to 32 atoms): 18 to 44 s each on 8 vCPUs (AMD EPYC).", "r²SCAN+rVV10 single point, with a search for lower states, in our DFT code, 3 runs (64 atoms): 70 to 313 s each on 8 vCPUs (AMD EPYC, Intel Xeon).", "r²SCAN+rVV10 single point of a reference in our DFT code, 2 runs (2 to 32 atoms): 9 to 10 s each on 8 vCPUs (AMD EPYC, Intel Xeon)."]}